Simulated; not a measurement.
{"step": "Ni(acac)* + H* → Ni* + Hacac*", "abbreviations": {"Hacac": "acetylacetone (enol), C5H8O2", "acac": "acetylacetonate, C5H7O2"}, "face": "NiSi(111)", "about": "Part of a network of reactions for the thermal atomic layer deposition of NiSi on itself. The slab was cut from the crystal at rev-vdW-DF2's lattice (a = 5.156, b = 3.364, c = 5.600 Å), and is 8.2 Å thick, with its lowest 57% of atoms held and Ni and Si outermost. In rev-vdW-DF2 it had the lowest surface energy, by only 1 to 3%, of 39 endings of 9 low-index faces that aren't polar, each in its smallest cell, at chemical potentials midway between those of the film's equilibria with its two neighbouring solids. In rev-vdW-DF2's tests of this slab with Cl, CO and an adatom, a finer k-mesh than the energies' moved an energy of adsorption by up to 0.01 eV (0.8%), a wider cell (where the site was the same) by 0.009 eV (0.7%), and more held layers by 0.03 eV (2.3%), where the percentages are of those energies' mean size.", "method": "Plane-wave PAW DFT in our DFT code. rev-vdW-DF2 made the structures and vibrations, from starts that learned potentials proposed, and r²SCAN+rVV10, optB88-vdW and RPBE are single points on those structures. optB88-vdW is close kin to rev-vdW-DF2, so their agreement shows little, and RPBE has no dispersion, so it binds large fragments too weakly. A star marks what is adsorbed. Each fragment is alone in its cell on a clean face, where a film that grows is crowded and rough. Energies are electronic, with no zero-point energy unless they say so. The slab is Ni42Si48, with its lowest 51 atoms held, in a cell of 1.16 nm² by 25 Å, with a dipole correction. Its k-mesh is 2×2 shifted for structures and 3×3 shifted for energies, which are extrapolated from a Gaussian smearing of 0.2 eV. Each energy had a search for lower electronic states. rev-vdW-DF2's also tested for a magnet, and the other methods have spin only where it found one. Wavenumbers are with the slab held still, so by the reduced mass the stretch of a bond to one of its atoms is too low, by up to about half where that atom is much the lighter. Reactants and products are each at their lowest found, and apart, from runs that aren't among those timed here. Atoms count as bonded within 1.22 times the sum of their covalent radii plus 0.1 Å, and hollows of different stacking aren't told apart.", "search": "The learned potential PET-MAD began 64 scans, and refined the lowest, which it also tried at 24 other places. Another learned potential climbed from 32 copies of the lowest tops. A second search began from a low pose of Ni(acac)* that DFT had relaxed. DFT tried 2 of the lowest paths, and a lower one may exist. Moves between sites and conformers are taken to be faster than the step. One calculator jumped between all these structures, which is the likely cause of any warning on its trajectory's energy.", "known_errors": ["Against 15 barriers of small molecules on Ru, Rh, Ir and NiAl, derived from measurements (three are those of functionals that match molecular beams, one of them RPBE), the mean absolute error was 0.41 eV (46% of the mean size) in rev-vdW-DF2, 0.50 (55%) in r²SCAN+rVV10, 0.35 (39%) in optB88-vdW and 0.16 (18%) in RPBE. On average rev-vdW-DF2 put the 7 from the gas 0.56 eV (77%) too low, the 5 splittings on the surface 0.29 eV (31%) too low and the 3 recombinations 0.28 eV (22%) too high. In rev-vdW-DF2, 29 differences between them of over 0.2 eV (0.87 on average) were 58% off, and 86% had the right sign. So rev-vdW-DF2 missed our pass mark (0.2 eV and 25%, with differences under 50% off and 85% right in sign). RPBE met it. Trends between faces are barely tested. No measured case had a halogen, a precursor or a large ligand, or was on Mo or a silicide.", "In all 26 whole reactions that were checked against tabulated enthalpies (of metal halides, carbonyls and RuO₄), all four methods put the way from the gaseous precursor to the film too far uphill, by a mean 1.6 to 1.9 eV a molecule (47% to 57% of the mean size). Their spread doesn't show this error, and how it's shared among the steps is unknown.", "A random 162 steps were searched again on PET-MAD alone, about three times as hard and from another seed. In rev-vdW-DF2 its top was over 0.1 eV lower (about 14% of a typical barrier) in 24, and that much higher in 11. Only 10 of the lower ones were converged saddles that lead to the products, and those were at most 0.5 eV lower.", "As a test of the program alone, VASP made r²SCAN+rVV10 single points on the same structures for 1099 steps of smaller fragments without spin. Its barriers differed from our DFT code's by a mean 0.004 eV (0.6% of their mean size), and by at most 0.03."], "outcome": "The top is a saddle that was converged on DFT's forces, with a negative curvature along its mode. DFT relaxations from its two sides gave the structures before and after it. Those could stop at 0.05 eV/Å, so either may be a shelf and no true minimum.", "top_above_the_reactants_eV": {"rev-vdW-DF2": 1.63, "r²SCAN+rVV10": 1.85, "optB88-vdW": 1.6, "RPBE": 1.37, "range": "0.48 eV, 30% of their mean size (0.25 eV without RPBE)"}, "reaction_energy_eV": {"rev-vdW-DF2": 0.75, "r²SCAN+rVV10": 0.78, "optB88-vdW": 0.82, "RPBE": 1.01, "range": "0.26 eV, 31% of their mean size (0.07 eV without RPBE)", "signs": "agree"}, "rates": {"about": "By transition-state theory, at kT/h over the highest in free energy of the top and the two sides, with no tunnelling, diffusion or count of equivalent paths. Where two fragments meet, a constant is per site, and is to be multiplied by both coverages. The adsorbate's atoms vibrate harmonically on a rigid slab, with imaginary modes and those under 50 cm⁻¹ raised to that, which understates the entropy of what is loosely bound.", "°C": [200, 300, 400], "forward": {"rev-vdW-DF2_zero_point_change_to_the_top_eV": -0.09, "rev-vdW-DF2_prefactor_over_the_top_at_300_°C_per_s": "2.2e+14", "log10_rate_constant_per_s": {"rev-vdW-DF2": [-2.3, 0.7, 2.8], "r²SCAN+rVV10": [-4.5, -1.1, 1.2], "optB88-vdW": [-1.9, 1.0, 3.0], "RPBE": [0.4, 2.5, 4.0], "range": [4.9, 3.6, 2.8], "range_without_RPBE": [2.6, 2.1, 1.8]}}, "backward": {"rev-vdW-DF2_zero_point_change_to_the_top_eV": -0.19, "rev-vdW-DF2_prefactor_over_the_top_at_300_°C_per_s": "1.4e+15", "log10_rate_constant_per_s": {"rev-vdW-DF2": [7.7, 9.1, 10.1], "r²SCAN+rVV10": [5.7, 7.4, 8.7], "optB88-vdW": [8.7, 9.9, 10.8], "RPBE": [13.0, 13.1, 13.1], "range": [7.3, 5.7, 4.4], "range_without_RPBE": [3.0, 2.5, 2.1]}}}, "in_rev-vdW-DF2": {"apart": {"Ni(acac)*": "Ni to 2 Ni and 3 Si; C to 1 Si (×2); O to 1 Si", "H*": "H to 1 Si", "Ni*": "Ni to 3 Ni and 3 Si", "Hacac*": "C to 1 Si (×3); O to 1 Ni and 1 Si"}, "along_the_path": {"before": {"eV_against_the_top_on_the_structures_mesh": -0.84, "parting_Ni1–O7_Å": 2.04, "forming_O7–H16_Å": 2.71, "bonded": "Ni to 2 Ni and 3 Si; O to 1 Si; H to 1 Si"}, "top": {"eV_against_the_top_on_the_structures_mesh": 0.0, "parting_Ni1–O7_Å": 2.97, "forming_O7–H16_Å": 1.37, "bonded": "Ni to 3 Ni and 3 Si; O to 1 Si"}, "after": {"eV_against_the_top_on_the_structures_mesh": -0.19, "parting_Ni1–O7_Å": 3.13, "forming_O7–H16_Å": 1.01, "bonded": "Ni to 3 Ni and 3 Si; O to 1 Si"}}, "at_the_top": {"bonds_to_the_slab_Å": {"Ni1–Si(s)": [2.18, 2.24, 2.27], "Ni1–Ni(s)": [2.44, 2.57, 2.71], "O15–Si(s)": [1.71]}, "own_bonds_Å": {"C2–C6": 1.5, "C6–O7": 1.27, "C6–C8": 1.43, "C8–C10": 1.37, "C10–C11": 1.49, "C10–O15": 1.34, "Ni1–H16": 1.63}, "bader_charge_e": -1.03, "bader_charges_e": {"Ni1": -0.44, "C2": -0.0, "C6": 0.8, "O7": -1.05, "C8": -0.03, "C10": 0.61, "C11": 0.02, "O15": -1.36}, "work_function_eV": {"clean": 4.92, "with_it": 4.11}, "d_band_centre_of_the_bonded_atoms_when_clean_eV": -2.14, "largest_move_of_a_slab_atom_Å": 0.29, "wavenumbers_cm-1": "672i 40 52 72 84 98 117 141 146 179 203 221 244 301 330 363 432 491 525 560 632 640 784 843 904 934 992 1002 1006 1013 1164 1237 1332 1341 1356 1394 1406 1417 1429 1511 1566 2892 2904 2974 2988 3047 3051 3095", "structure_Å": "Ni1 0.00 0.00 0.33; C2 0.12 2.02 3.47; H3 0.72 1.90 2.55; H4 0.38 1.18 4.13; H5 0.39 2.97 3.95; C6 -1.33 1.96 3.08; O7 -1.77 0.89 2.55; C8 -2.19 3.08 3.30; H9 -1.87 3.80 4.06; C10 -3.37 3.33 2.66; C11 -4.31 4.42 3.06; H12 -4.00 4.90 3.99; H13 -5.32 4.01 3.17; H14 -4.36 5.18 2.26; O15 -3.79 2.63 1.59; H16 -0.99 0.28 1.60; Ni(s) 0.83 -1.63 -1.66; Ni(s) 1.32 1.03 -1.45; Si(s) -0.75 1.90 -0.60; Si(s) -1.11 -1.81 -0.14; Ni(s) -2.49 0.22 -0.28; Si(s) 2.15 -0.71 0.13; Si(s) -3.17 2.51 0.01"}}, "run_times": ["a search for a fragment's poses with the learned potential PET-MAD (105 atoms): 911 s on 16 vCPUs (AMD EPYC).", "a search for a step's saddles with the learned potential PET-MAD, 2 runs (106 atoms): 3,518 to 6,337 s each on 16 vCPUs (AMD EPYC, Intel Xeon).", "rev-vdW-DF2 search for a saddle and its ends in our DFT code, with the learned potential PET-MAD choosing the steps, 3 runs (106 atoms): 527 to 719 s each on 16 vCPUs (AMD EPYC).", "rev-vdW-DF2 relaxation of a slab in our DFT code (90 atoms): 40 s on 16 vCPUs (AMD EPYC).", "rev-vdW-DF2 single point on a slab in our DFT code, with a search for lower electronic states, 3 runs (90 to 106 atoms): 27 to 361 s each on 16 vCPUs (AMD EPYC).", "r²SCAN+rVV10 single point on a slab in our DFT code, with a search for lower electronic states, 2 runs (90 to 106 atoms): 126 to 152 s each on 16 vCPUs (AMD EPYC).", "optB88-vdW single point on a slab in our DFT code, with a search for lower electronic states, 2 runs (90 to 106 atoms): 44 to 56 s each on 16 vCPUs (AMD EPYC).", "RPBE single point on a slab in our DFT code, with a search for lower electronic states, 2 runs (90 to 106 atoms): 29 to 40 s each on 16 vCPUs (AMD EPYC).", "searches for saddles and their ends with a learned potential, and not DFT (106 atoms): 21 s on one shared H100.", "rev-vdW-DF2 force constants of an adsorbate by finite differences in our DFT code, 3 runs (106 atoms): 436 to 893 s each on 16 vCPUs (AMD EPYC, Intel Xeon)."]}